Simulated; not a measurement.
{"formula": "NaTi4O8", "space_group": "P-1", "property": "magnetic ground state among collinear orders", "method": {"name": "r²SCAN+U (U = 1.4 eV on Ti)", "program": "dft", "known_error": "On oxides and halides with a U in our tests, it told rightly whether a magnet has a net moment or is an antiferromagnet in 158 of 184, missed measured ordered moments by 0.3 μB on average, and gave an order to 10 of 11 that really have none. Its competing phases and elements may have used any of our builds. Put on one zero, their energies agreed within 0.13 meV per atom in nine of ten, but about one magnetic run in fifty ended in another state."}, "notes": ["The moments are spins alone, and a site's is that within a sphere whose radius is about 0.4 of its atom's shortest bond.", "A label such as Ti4 counts that element's sites, in the structure's order.", "A U can give moments to a compound with one d electron that really has none, as it does the metal SrVO₃, and VO₂, whose ions really pair.", "With a U, an order of the d orbitals can distort a crystal far more than it really does."], "caution": "Some of these results are doubtful; see the notes after them.", "structure": {"cell": {"a": 6.477, "b": 8.444, "c": 11.439, "alpha": 100.64, "beta": 99.04, "gamma": 102.16}, "sites": [["Na", "1a", 0, 0, 0], ["Na", "1g", 0, 0.5, 0.5], ["Na", "2i", 0.0024, 0.2511, 0.7518], ["Ti", "2i", 0.2882, 0.8784, 0.5274], ["Ti", "2i", 0.2887, 0.6328, 0.7773], ["Ti", "2i", 0.2913, 0.1277, 0.2782], ["Ti", "2i", 0.2931, 0.3813, 0.0295], ["Ti", "2i", 0.2973, 0.7452, 0.0465], ["Ti", "2i", 0.2988, 0.4979, 0.2967], ["Ti", "2i", 0.3034, 0.9994, 0.8001], ["Ti", "2i", 0.3039, 0.2509, 0.5499], ["O", "2i", 0.0014, 0.718, 0.0313], ["O", "2i", 0.0032, 0.4695, 0.2834], ["O", "2i", 0.0071, 0.7837, 0.4705], ["O", "2i", 0.0085, 0.0363, 0.2236], ["O", "2i", 0.2855, 0.0807, 0.6456], ["O", "2i", 0.2902, 0.3287, 0.4002], ["O", "2i", 0.2929, 0.842, 0.9029], ["O", "2i", 0.297, 0.5896, 0.156], ["O", "2i", 0.3472, 0.0435, 0.4272], ["O", "2i", 0.3484, 0.8006, 0.6732], ["O", "2i", 0.3507, 0.2946, 0.1839], ["O", "2i", 0.3569, 0.5571, 0.9329], ["O", "2i", 0.3617, 0.1943, 0.9131], ["O", "2i", 0.3644, 0.4447, 0.6649], ["O", "2i", 0.369, 0.6992, 0.4202], ["O", "2i", 0.3689, 0.9499, 0.1712]], "relaxed_in": "r²SCAN+U (U = 1.4 eV on Ti)", "starting_structure": "a guess, made by putting other elements into another crystal's structure, and relaxing or resizing it with learned potentials"}, "values": {"magnetic_order": "ferromagnetic", "kind_of_order_is_decided_in_this_method": true, "net_moment_μB_per_formula_unit": 1.0, "magnetisation_T": 0.079, "site_moments_μB": {"Ti4": 0.55, "Ti1": 0.04, "Ti2": 0.56, "Ti3": 0.03, "Ti5": 0.06, "Ti8": 0.06, "Ti6": 0.03, "Ti7": 0.07}, "list_of_orders": [{"order": "spins opposed in all of the Ti–Ti pairs at 3.23 Å, none at 3.85 Å, none at 4.67 Å and all at 5.32 Å", "energy_meV_per_magnetic_atom": -1.6}, {"order": "parallel spins", "energy_meV_per_magnetic_atom": 0}, {"order": "spins opposed in none of the Ti–Ti pairs at 3.23 Å, none at 3.85 Å, none at 4.67 Å and all at 5.32 Å", "energy_meV_per_magnetic_atom": 0.1}, {"order": "spins opposed in none of the Ti–Ti pairs at 3.23 Å, none at 3.85 Å, all at 4.67 Å and none at 5.32 Å", "energy_meV_per_magnetic_atom": 0.4}, {"order": "spins opposed in half of the Ti–Ti pairs at 3.23 Å, all at 3.85 Å, half at 4.67 Å and all at 5.32 Å", "energy_meV_per_magnetic_atom": 145}]}, "ground_state": {"method": "r²SCAN+U", "program": "dft", "energy_above_hull_meV_per_atom": 0}, "notes_on_the_results": {"notes": ["By their coarse meshes of k-points, the list's energies can be several meV off.", "The crystal's relaxation began in space group C2/m with 13 atoms in the primitive cell, and didn't keep that symmetry.", "The pairs that O bridges at over 140° are Ti–O–Ti at 3.89 Å (148°).", "This is the lowest state found from 12 collinear starts. The list's distances and energies, per magnetic atom, are from rougher runs with fewer k-points, on the structure relaxed from parallel spins. With the two compared states relaxed and with the full k-points, the best other state lies 47 meV per magnetic atom higher. The list leaves out further states, from +2.1 up. The atoms that count as magnetic here are 1/4 of the Ti.", "The electrons with a U may settle in several states, and this is the lowest that a search found in this cell. The orbitals with a U have less symmetry than the starting structure, and the atoms were free to follow."]}}